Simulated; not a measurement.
{"film": "amorphous In–Ga–Zn oxide (In:Ga:Zn = 1:3:6)", "defect": "an oxygen vacancy", "method": "Plane-wave PAW DFT in VASP 6.6.1, with the potentials In_d, Ga_d_GW, Zn, O and H, at 450 eV, in a periodic amorphous cell of about 72 metal atoms, made self-consistent at the one k-point (¼, ¼, ¼). Each run begins with a rough one in PBEsol, which in a charged cell gives a BRMIX warning, as it starts from neutral atoms. Every run is a single point at a structure that r²SCAN relaxed in our DFT code, in a cell that a learned potential had quenched. A defect's structure is a minimum from a search about one site. It needn't be the lowest there, nor its charge the stable one. The cell has one defect for about 100 O, and a uniform background cancels any charge. Its O are matched to the perfect film's by the least movement, which also names any vacant site, and a distance from the defect is from the nearest of that site and its H. The O K edge is the absorption of X-rays by one O's 1s electron, in the dipole approximation, as the mean of three polarisations. The cell is made self-consistent, without spin, with a whole 1s electron or half of one taken from that O and from the cell, in the meta-GGA r²SCAN or LAK. With that density held, the empty levels are found at four special k-points. A line's energy is its level, plus the cost in total energy of the whole hole in the same functional, plus one constant for each method, which puts crystalline ZnO's highest peak at 537.6 eV, the median of seven published spectra, which span 1.1 eV. Lines are Gaussians, 1 eV wide at half height, and there are no vibrations or excitations of a second electron. Everything is for 528 to 548 eV. The edge is where the cross-section first reaches 0.25 Mb, the mean energy is weighted by it, and a peak is a maximum that stands out by 3% of the highest. An initial-state shift is the depth of r²SCAN's 1s level with no hole, less the mean in the perfect cell. For that, the levels of the half of the atoms that lie furthest from the defect are aligned with the perfect cell's. The O is the hydroxyl's, or at a vacancy the one within 4 Å whose level the vacancy changes most, up or down. It's compared with the O at the same site of the perfect film. A film's spectrum would be the mean over all its O. The initial-state shifts aren't corrected for the charged defect's periodic images or background. In, Ga and Zn count as bonded to O within 2.65, 2.35 and 2.5 Å, and to H within 2.45, 2.2 and 2.25, and H to O within 1.3.", "film's_making": "The film is modelled by 8 cubic, periodic and stoichiometric cells of 154 atoms, with no surface and no hydrogen of their own. A learned potential cooled each from a melt, at 10 K/ps from 1,900 to 700 K, at no pressure. r²SCAN relaxed the cells to zero pressure, though a cube keeps a shear stress of about 1 GPa, and aged them: it put a vacancy (neutral, and +2) or a proton at each O, or a hydride beside each metal atom, relaxed, undid that and relaxed again, and kept any form that was over 0.04 eV lower with no O–O or metal–metal bond. A wider search can still find lower ones. A sputtered or ALD film isn't made so, and its structure may differ.", "known_errors": "At three sites in r²SCAN with a whole hole, a 3×3×3 mesh in place of the four k-points changed the cross-section by 1% on average, and moved the edge and peaks by at most 0.1 eV, though a faint peak can come or go. No larger cell was tried, and no second code has repeated a spectrum.", "lab_check": "Six measured peaks of crystalline β-Ga₂O₃, In₂O₃ and Mg(OH)₂ were compared with our nearest ones. On the scale that we had fixed beforehand, from the highest peaks of ZnO and MgO, r²SCAN's with a whole hole were 1.0 eV off on average, or 30% of the peaks' spacing, which misses our bar of 15%. That matched different peaks of MgO, so after seeing the spectra we set the scale here on ZnO alone. On it the miss is 0.5 eV (15%) with a whole hole in either functional, which is no fresh test. Half a hole does as well on the oxides, but gives no separate first peak in the hydroxide. The heights weren't checked, and we found no measured spectrum of a film like these or of a defect.", "series": "O K edges: oxygen vacancies in amorphous In–Ga–Zn oxide (In:Ga:Zn = 1:3:6)", "cell": {"name": "cell 1, site 99", "atoms_with_no_defect": "In7 Ga21 Zn42 O84", "side_Å": 12.53, "film's_density_g/cm³": 5.44}, "charge": "+2", "metals_about_the_vacant_site_in_the_perfect_film": "Zn4", "atoms_within_4_Å_of_the_defect_or_described_below,_by_their_numbers_in_this_cell,_xyz_in_Å": "the vacant site: 0.00 0.00 0.00; Zn 43: 1.44 0.32 1.60; Zn 55: 0.01 1.36 -1.86; Zn 52: 1.33 -2.12 -0.43; O 96: 2.49 -0.55 0.05; Zn 40: -2.49 -0.74 0.22; Zn 65: -1.12 2.12 1.29; O 149: -0.25 0.97 2.65; O 116: -2.64 1.05 0.83; O 128: -1.45 2.32 -1.33; O 119: 1.88 1.23 -2.05; O 101: -2.05 -1.93 -1.22; O 80: -1.95 -1.55 1.90; O 112: 1.59 -1.42 2.43; O 130: 0.89 -2.15 -2.31; O 126: 0.03 -3.29 0.45; Zn 62: -1.05 -1.51 -2.81; O 70: -0.23 0.17 -3.42; In 0: -0.09 -2.70 2.45; O 77: 2.12 2.01 2.20; Zn 45: 3.53 0.80 -0.97; Zn 30: -3.29 1.80 -0.90; Zn 60: 1.66 -0.67 -3.42; O 91: -0.36 3.79 1.07; In 1: -1.84 -0.17 3.52", "O": "atom 96", "is": "the most changed O within 4 Å", "neighbours_(and_how_many_O_each_metal_has)": "Ga at 1.92 Å (4 O), Zn at 1.99 Å (4 O), Zn at 2.01 Å (4 O), Zn at 2.07 Å (4 O)", "from_the_defect_Å": 2.55, "in_the_perfect_film": "Ga at 1.84 Å (4 O), Zn at 1.93 Å (4 O), Zn at 1.97 Å (4 O), Zn at 2.39 Å (5 O)", "moved_from_there_Å": 0.3, "initial-state_shift_in_r²SCAN_eV": 0.72, "of_which_the_change_from_the_perfect_film_eV": 0.93, "absorption_in_the_perfect_film": {"cross-section_in_Mb_at_every_0.5_eV_from_528_eV": {"r²SCAN, whole hole": "0.00 0.00 0.00 0.00 0.00 0.00 0.02 0.05 0.12 0.23 0.42 0.69 1.01 1.23 1.24 1.07 0.92 0.82 0.78 0.79 0.82 0.76 0.59 0.50 0.51 0.52 0.48 0.46 0.48 0.48 0.44 0.38 0.33 0.29 0.29 0.28 0.26 0.26 0.31 0.36 0.39", "r²SCAN, half a hole": "0.00 0.00 0.00 0.00 0.00 0.02 0.04 0.09 0.15 0.24 0.37 0.54 0.78 1.03 1.17 1.18 1.12 1.01 0.96 1.04 1.09 0.94 0.74 0.68 0.69 0.67 0.63 0.63 0.64 0.61 0.53 0.45 0.40 0.37 0.35 0.32 0.30 0.32 0.37 0.39 0.43", "LAK, whole hole": "0.00 0.00 0.00 0.00 0.00 0.00 0.02 0.06 0.14 0.27 0.47 0.75 1.05 1.19 1.16 1.01 0.87 0.79 0.75 0.75 0.77 0.71 0.55 0.47 0.49 0.51 0.46 0.45 0.48 0.47 0.42 0.37 0.32 0.28 0.28 0.27 0.26 0.26 0.31 0.36 0.38"}, "peaks_in_eV_(and_Mb)": {"r²SCAN, whole hole": "534.7 (1.26), 538.0 (0.82)", "r²SCAN, half a hole": "535.3 (1.18), 537.9 (1.10)", "LAK, whole hole": "534.6 (1.20), 540.4 (0.51), 542.2 (0.48)"}, "edge_eV": {"r²SCAN, whole hole": 532.55, "r²SCAN, half a hole": 532.53, "LAK, whole hole": 532.45}, "mean_energy_eV": {"r²SCAN, whole hole": 538.51, "r²SCAN, half a hole": 538.85, "LAK, whole hole": 538.46}}, "absorption_with_the_defect": {"cross-section_in_Mb_at_every_0.5_eV_from_528_eV": {"r²SCAN, whole hole": "0.00 0.00 0.00 0.00 0.00 0.01 0.04 0.10 0.20 0.37 0.57 0.73 0.90 1.12 1.25 1.15 0.94 0.77 0.73 0.78 0.77 0.70 0.62 0.53 0.45 0.46 0.46 0.42 0.44 0.47 0.47 0.44 0.41 0.40 0.38 0.37 0.36 0.33 0.32 0.33 0.39", "r²SCAN, half a hole": "0.00 0.00 0.00 0.00 0.00 0.02 0.07 0.16 0.26 0.37 0.46 0.57 0.77 1.05 1.28 1.26 1.09 0.96 0.94 0.97 1.02 0.98 0.81 0.64 0.60 0.62 0.57 0.55 0.59 0.59 0.56 0.50 0.48 0.47 0.46 0.47 0.42 0.38 0.37 0.42 0.45", "LAK, whole hole": "0.00 0.00 0.00 0.00 0.00 0.02 0.07 0.13 0.24 0.42 0.61 0.74 0.90 1.09 1.18 1.06 0.88 0.74 0.71 0.75 0.72 0.66 0.59 0.50 0.43 0.45 0.45 0.42 0.42 0.46 0.46 0.43 0.40 0.40 0.37 0.35 0.35 0.32 0.31 0.34 0.39"}, "peaks_in_eV_(and_Mb)": {"r²SCAN, whole hole": "535.0 (1.25), 537.7 (0.79), 542.6 (0.47)", "r²SCAN, half a hole": "535.2 (1.30), 538.1 (1.02), 542.2 (0.59)", "LAK, whole hole": "534.9 (1.18), 537.6 (0.75), 542.8 (0.46)"}, "edge_eV": {"r²SCAN, whole hole": 532.18, "r²SCAN, half a hole": 531.94, "LAK, whole hole": 532.03}, "mean_energy_eV": {"r²SCAN, whole hole": 538.58, "r²SCAN, half a hole": 538.88, "LAK, whole hole": 538.52}}, "change_from_the_perfect_film_eV": {"edge": {"r²SCAN, whole hole": -0.37, "r²SCAN, half a hole": -0.59, "LAK, whole hole": -0.42}, "mean energy": {"r²SCAN, whole hole": 0.07, "r²SCAN, half a hole": 0.03, "LAK, whole hole": 0.06}}, "run_times": ["r²SCAN ground state, with core levels and field gradients, in VASP, 2 runs (153 to 154 atoms): 414 to 485 s each on 16 vCPUs (AMD EPYC, Intel Xeon).", "r²SCAN single point with a core hole, and its absorption at that density, in VASP, 2 runs (153 to 154 atoms): 1,699 to 2,119 s each on 16 vCPUs (AMD EPYC).", "r²SCAN single point with half a core hole, and its absorption at that density, in VASP, 2 runs (153 to 154 atoms): 1,381 to 1,576 s each on 16 vCPUs (AMD EPYC, Intel Xeon).", "LAK single point with a core hole, and its absorption at that density, in VASP, 2 runs (153 to 154 atoms): 1,596 to 2,367 s each on 16 vCPUs (Intel Xeon).", "LAK ground state, with core levels and field gradients, in VASP, 2 runs (153 to 154 atoms): 741 to 978 s each on 16 vCPUs (AMD EPYC, Intel Xeon)."]}